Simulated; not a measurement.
{"formula": "C26H32N2O13", "space_group": "C2", "property": "effective masses", "method": {"name": "r²SCAN+rVV10 without spin–orbit coupling or phonons, as the bare bands' conductivity masses, averaged over each edge's carriers at 300 K", "program": "The DFT code and BoltzTraP2 26.3.1"}, "notes": ["A carrier's mass is the harmonic mean over directions.", "The distance to the next band is the least at one k-point, among the states within 0.1 eV of the edge.", "A density-of-states mass gives the effective density of states at 300 K, and can lie under the conductivity mass where a band isn't parabolic.", "Values are capped at 50 mₑ. A heavier mass is only rough, and the interpolation's noise can make it far too light.", "Coordinates of k are in the reciprocal axes of the conventional cell.", "The remaining notes are on the crystal's structure and ground state.", "In a crystal of molecules, the gap in r²SCAN+rVV10 was typically 35 to 45% narrower than by G₀W₀ in our tests."], "caution": "Some of these results are doubtful; see the notes after them.", "values": {"electron_mass_mₑ": 2.6, "electron_masses_by_direction_mₑ": {"along b": 0.96, "along a": 7.4, "normal to the ab plane": "over 50"}, "electron_density_of_states_mass_mₑ": 3.7, "effective_density_of_conduction_states_at_300_K_per_cm3": 1.8e+20, "conduction_bottom_at": "zone-boundary point k = (0, 0, 0.5)", "distance_to_the_next_conduction_band_eV": 0.02, "hole_mass_mₑ": 15, "hole_masses_by_direction_mₑ": {"along b": 5.2, "at 7° from a": "over 50", "at 7° from the normal to the ab plane": "over 50"}, "hole_density_of_states_mass_mₑ": 11, "effective_density_of_valence_states_at_300_K_per_cm3": 9.2e+20, "valence_top_at": "zone-boundary point k = (0, 0, 0.5)", "distance_to_the_next_valence_band_eV": 0.02}, "structure": {"cell": {"a": 22.792, "b": 5.103, "c": 12.987, "beta": 117.67}, "sites": [["C", "4c", 0.0044, -0.0089, 0.7257], ["C", "4c", 0.0492, 0.8128, 0.275], ["C", "4c", 0.0715, 0.0885, 0.6387], ["C", "4c", 0.1077, 0.8065, 0.3961], ["C", "4c", 0.1118, 0.7904, 0.1679], ["C", "4c", 0.1121, 0.6084, 0.4731], ["C", "4c", 0.1271, 0.7499, 0.9917], ["C", "4c", 0.1328, 0.9281, 0.0873], ["C", "4c", 0.1564, 1, 0.4335], ["C", "4c", 0.1633, 0.6051, 0.5858], ["C", "4c", 0.1737, 0.6082, 0.8743], ["C", "4c", 0.2083, 0.9979, 0.5461], ["C", "4c", 0.2114, 0.802, 0.6235], ["H", "4c", 0.0256, 0.4222, 0.9763], ["H", "4c", 0.0283, 0.6151, 0.252], ["H", "4c", 0.0433, 0.0756, 0.1414], ["H", "4c", 0.0518, 0.2876, 0.6224], ["H", "4c", 0.0751, 0.4542, 0.4439], ["H", "4c", 0.078, 0.0135, 0.5664], ["H", "4c", 0.1022, 0.1009, 0.0475], ["H", "4c", 0.1184, 0.0859, 0.7187], ["H", "4c", 0.1252, 0.6239, 0.7984], ["H", "4c", 0.1542, 0.155, 0.3744], ["H", "4c", 0.1676, 0.4488, 0.6454], ["H", "4c", 0.1837, 0.9945, 0.1391], ["H", "4c", 0.1818, 0.4059, 0.9048], ["H", "4c", 0.2051, 0.4231, 0.2486], ["H", "4c", 0.2128, 0.6751, 0.8551], ["H", "4c", 0.2463, 0.1483, 0.5743], ["O", "2a", 0, 0.3063, 0], ["O", "4c", 0.025, 0.1845, 0.7857], ["O", "4c", 0.0249, 0.9134, 0.6495], ["O", "4c", 0.0816, 0.599, 0.9402], ["O", "4c", 0.1374, 0.5808, 0.2161], ["O", "4c", 0.177, 0.7776, 0.9661], ["O", "4c", 0.241, 0.2941, 0.2649], ["N", "4c", 0.0662, 0.9113, 0.1877]], "relaxed_in": "r²SCAN+rVV10", "starting_structure": "a measured one from the Crystallography Open Database"}, "ground_state": {"method": "r²SCAN+rVV10", "program": "dft", "energy_above_hull_meV_per_atom": 192, "magnetic_order": "none"}, "notes_on_the_results": {"notes": ["Electrons, whose edge lies at the zone-boundary point k = (0, 0, 0.5): 0.96 mₑ along b, 7.44 along a and 290 normal to the ab plane, with a harmonic mean of 2.55. Their density-of-states mass, with all bands and valleys, is 3.67 mₑ. At the edge's own wavevector, the next band lies 0.13 eV higher. Among the states within 0.1 eV of the edge, that vertical distance falls to about 0.02 eV.", "Holes, whose edge lies at the zone-boundary point k = (0, 0, 0.5): 5.18 mₑ along b, 1100 at 7° from a and 4200 at 7° from the normal to the ab plane, with a harmonic mean of 15.5. Their density-of-states mass, with all bands and valleys, is 11.1 mₑ. At the edge's own wavevector, the next band lies 0.04 eV lower. Among the states within 0.1 eV of the edge, that vertical distance falls to about 0.02 eV."], "on_the_method": {"known_error": "We have no test on crystals of molecules or on bands as narrow as its holes', whose masses depend strongly on the functional, and whose real carriers often hop as small polarons."}}, "run_times": {"this_property": ["r²SCAN+rVV10 single point with band energies, 6 runs (73 atoms, 24 k-points): from 20 s (bands at 1 k-point) to 3.3 min (bands at 320 k-points) on 16 vCPUs, summing to 8.1 min.", "BoltzTraP2, band interpolation and Boltzmann transport (73 atoms, 6 bands, 128 irreducible k-points): 3 s on 4 vCPUs (AMD EPYC).", "Together these used 2.2 vCPU-hours."]}}